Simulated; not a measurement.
{"formula": "CsTlCaBr6", "space_group": "P312", "property": "band gap", "method": {"name": "HSE06, without phonons or spin–orbit coupling, but for the values that name the coupling", "program": "dft", "known_error": "In our tests on 150 semiconductors to which it gave 1 to 4 eV, HSE06 missed the measured gap by 0.3 eV on average, and was up to about 1 eV too narrow in ionic ones."}, "notes": ["The change that spin–orbit coupling makes to the gap is from HSE06 made self-consistent with it.", "In our tests on 16 gaps under 4 eV, HSE06 with the coupling was 0.2 eV narrower than measured on average, and it can be 1 eV narrower in an ionic crystal."], "structure": {"cell": {"a": 7.29, "c": 7.891}, "sites": [["Cs", "1a", 0, 0, 0], ["Tl", "1d", "1/3", "2/3", 0.5], ["Ca", "1f", "2/3", "1/3", 0.5], ["Br", "6l", 0.0119, 0.3774, 0.2929]], "relaxed_in": "r²SCAN+rVV10", "starting_structure": "a calculated one from the Alexandria database"}, "values": {"band_gap_eV": 2.82, "gap_type": "direct", "valence_top_at": "Γ", "conduction_bottom_at": "Γ", "least_direct_gap_eV": 2.82, "band_gap_with_spin_orbit_eV": 2.69, "gap_type_with_spin_orbit": "indirect, but nearly direct", "least_direct_gap_with_spin_orbit_eV": 2.7}, "ground_state": {"method": "r²SCAN+rVV10", "program": "dft", "energy_above_hull_meV_per_atom": 49, "band_gap_eV": 2.15, "band_gap_with_spin_orbit_eV": 2.03, "magnetic_order": "none"}, "notes_on_the_results": {"notes": ["The valence bands are as high at A, to within 0.01 eV."]}, "run_times": {"this_property": ["HSE06 single point with band energies, 2 runs (9 atoms): 8 s (12 k-points, bands at 2 k-points) and 44 s (48 k-points, bands at 4 k-points) on 16 vCPUs.", "HSE06+SOC single point with band energies (9 atoms, 12 k-points, bands at 2 k-points): 64 s on 16 vCPUs (AMD EPYC).", "Together these used 31 vCPU-minutes."]}}